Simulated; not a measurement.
{"formula": "Dy3NiGaS7", "space_group": "P6_3", "property": "electric field gradients and quadrupole couplings", "method": {"name": "r²SCAN", "program": "our DFT code", "known_error": "In our tests on 74 crystals, none a known magnet or with a U, 83 quadrupole couplings lay typically 10% from the measured ones, but small ones can be far off, and in four salts with nearly degenerate d orbitals Fe's Mössbauer splittings were mostly 1.6 to 3 times too large."}, "notes": ["The gradients are for atoms at rest. Vzz is the tensor's principal value of largest size. A coupling is the size of eQVzz/h, for the isotope's tabulated quadrupole moment Q (Stone, IAEA, INDC(NDS)-0833, 2021). A site's number counts its element's sites in the structure's order.", "The gradient at Ni is less sure than the known error says. In our repeats of gradients over 0.3 × 10²¹ V/m² that passed our other checks, our DFT code's and VASP's sizes differed by over a quarter at 17 of 48 sites of Ni and 12 of 44 of Ir, against 4% of all others.", "The gradients are those of the magnetic state, whose order, uneven filling of the orbitals or slight distortion can give a site a gradient or an asymmetry that the structure's symmetry forbids. Where it makes a site's atoms differ, the largest is given. An NQR line leaves out the hyperfine field of that order, which would split it.", "Any hyperfine field from the 4f moments of Dy is left out.", "The remaining notes are on the crystal's structure and ground state.", "Dy is calculated as trivalent, with its 4f electrons held in the core, so their moment and levels are left out. Its PAW file is pslibrary's, regenerated with an added f projector that was set by agreement with VASP.", "r²SCAN can choose the wrong magnetic order, or give one to a crystal that really has none."], "caution": "The crystal's structure or ground state is in some doubt; see the notes after the results.", "values": {"sites": {"Dy": {"Vzz_1e21_V_per_m2": null}, "Ni": {"Vzz_1e21_V_per_m2": 1.09, "asymmetry": 0.0, "isotope": "61Ni", "quadrupole_coupling_size_MHz": 4.27, "highest_NQR_line_MHz": 2.14}, "Ga": {"Vzz_1e21_V_per_m2": -0.3, "asymmetry": 0.0, "Vzz_axis": "along c (towards a neighbouring S)", "isotope": "69Ga", "quadrupole_coupling_size_MHz": 1.23, "highest_NQR_line_MHz": 0.613}, "S1": {"Vzz_1e21_V_per_m2": 8.07, "asymmetry": 0.0, "isotope": "33S", "quadrupole_coupling_size_MHz": 13.5, "highest_NQR_line_MHz": 6.77}, "S2": {"Vzz_1e21_V_per_m2": 5.91, "asymmetry": 0.15, "isotope": "33S", "quadrupole_coupling_size_MHz": 9.92, "highest_NQR_line_MHz": 4.98}, "S3": {"Vzz_1e21_V_per_m2": -3.78, "asymmetry": 0.2, "isotope": "33S", "quadrupole_coupling_size_MHz": 6.35, "highest_NQR_line_MHz": 3.19}}}, "structure": {"cell": {"a": 9.555, "c": 6.143}, "sites": [["Dy", "6c", 0.1564, 0.3763, 0], ["Ni", "2a", 0, 0, 0.3331], ["Ga", "2b", "1/3", "2/3", 0.4264], ["S", "2b", "1/3", "2/3", 0.7913], ["S", "6c", 0.0875, 0.5666, 0.2691], ["S", "6c", 0.1014, 0.2322, 0.5937]], "relaxed_in": "r²SCAN", "starting_structure": "a calculated one from the Materials Project"}, "ground_state": {"method": "r²SCAN", "program": "our DFT code", "energy_above_hull_meV_per_atom": 1, "magnetic_order_without_4f_moments": "antiferromagnetic"}, "notes_on_the_results": {"notes": ["In 10²¹ V/m², Vzz comes out as −11.8 (asymmetry 0.27) at Dy. That isn't given as a value, since the 4f electrons are frozen as a round shell, which leaves out their own gradient.", "By Löwdin's projections, Ga's p orbital along the axis of Vzz holds 0.60 electrons, and the two across it 0.58 each on average. These counts move charge from anions to cations, so they compare only between sites with like neighbours, and to about 0.03 electron. In our tests an imbalance of under 0.2 electron followed the gradient poorly.", "The remaining notes are on the crystal's structure and ground state.", "Without a U, the gap in r²SCAN of a compound with moments on an open d shell can be several times too narrow."]}, "run_times": {"this_property": ["Our DFT code, r²SCAN single point with electric field gradients (24 atoms, 96 k-points, spin-polarised): 51 s on 16 vCPUs (AMD EPYC).", "Our DFT code, r²SCAN single point (24 atoms, 96 k-points, spin-polarised): 63 s on 16 vCPUs (AMD EPYC).", "Together these used 30 vCPU-minutes."]}}